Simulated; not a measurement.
{"formula": "SrSc2S4", "space_group": "Pnma", "property": "relaxed structure and formation energy", "method": {"name": "r²SCAN", "program": "dft", "known_error": "On compounds other than oxides and halides in our tests, it missed measured formation enthalpies by 0.06 eV per atom and volumes by 1.6% on average. Its competing phases and elements may have used any of our builds. Put on one zero, their energies agreed within 0.13 meV per atom in nine of ten, but about one magnetic run in fifty ended in another state."}, "notes": ["A learned potential took the relaxation's first steps, and DFT finished it. No distortion of lower symmetry was looked for, except any that an order of spins or orbitals brings, so the crystal may be unstable against one.", "The hull is built from a list of measured and predicted phases of these elements, in the same method. Most of those were relaxed by a learned potential and then loosely by DFT, which in a few left the potential's cell as it was.", "In our tests the cohesive energies of 22 transition metals missed by 0.4 eV per atom on average, and a compound carries its elements' errors in proportion.", "A label such as Sc1 counts that element's sites, in the structure's order.", "The formation energy is relative to fcc Sr (ferromagnetic in r²SCAN, unlike the real metal; the moments lower that metal by about 8 meV per Sr atom), hcp Sc (ferromagnetic in r²SCAN, unlike the real metal; the moments lower that metal by about 40 meV per Sc atom) and orthorhombic S₈.", "The gap in r²SCAN is typically 20 to 30% too narrow, by our tests."], "structure": {"cell": {"a": 11.692, "b": 3.793, "c": 13.707}, "sites": [["Sr", "4c", 0.2392, 0.25, 0.1661], ["Sc", "4c", 0.0598, 0.25, 0.3903], ["Sc", "4c", 0.0811, 0.25, 0.9014], ["S", "4c", 0.0863, 0.25, 0.5747], ["S", "4c", 0.2964, 0.25, 0.8398], ["S", "4c", 0.3777, 0.25, 0.5269], ["S", "4c", 0.4721, 0.25, 0.2844]], "relaxed_in": "r²SCAN", "before_relaxation": {"source": "a measured one from the Crystallography Open Database", "space_group": "Pnma", "cell": {"a": 11.635, "b": 3.78, "c": 13.652}, "sites": [["Sr", "4c", 0.2391, 0.25, 0.1655], ["Sc", "4c", 0.0606, 0.25, 0.3907], ["Sc", "4c", 0.0815, 0.25, 0.9012], ["S", "4c", 0.0882, 0.25, 0.5728], ["S", "4c", 0.2963, 0.25, 0.8417], ["S", "4c", 0.3745, 0.25, 0.5273], ["S", "4c", 0.4738, 0.25, 0.2868]]}}, "values": {"formation_energy_eV_per_atom": -2.312, "energy_above_hull_meV_per_atom": 0, "cohesive_energy_eV_per_atom": 5.41, "band_gap_eV": 1.72, "gap_is_direct": true, "least_direct_gap_eV": 1.72, "density_g_per_cm3": 3.34, "volume_Å3_per_atom": 21.71, "magnetic_order": "none", "dimensions_of_bonding": 3, "is_polar": false, "nearest_neighbours_Å": {"Sc–S": 2.55, "Sr–S": 3.02}, "neighbours": {"Sr": "8 S at 3.02 to 3.19 Å", "Sc1 and Sc2": "6 S at 2.55 to 2.65 Å [ScS₆ octahedron, angles 84 to 101°]", "S1, S3 and S4": "3 Sc at 2.55 to 2.61 Å and 2 Sr at 3.02 to 3.19 Å", "S2": "3 Sc (2 at 2.63 and 1 at 2.65 Å) and 2 Sr at 3.07 Å"}, "shortest_distances_of_other_pairs_Å": {"Sr–Sc": 3.72, "Sr–Sr": 3.79, "Sc–Sc": 3.79}, "lowest_mixture_of_other_formulas": [{"formula": "Sc2S3", "space_group": "Fddd", "share_of_atoms": 0.714, "formation_energy_eV_per_atom": -2.197, "structure_is_from": "the Materials Project"}, {"formula": "SrS", "space_group": "Fm-3m", "share_of_atoms": 0.286, "formation_energy_eV_per_atom": -2.464, "structure_is_from": "the Materials Project"}], "energy_above_that_mixture_meV_per_atom": -39}, "measured": ["Measured at an unlisted temperature: a = 11.635 Å, b = 3.780 Å and c = 13.652 Å (IJdo, Acta Crystallographica B 38, 1549, 1982; COD 2106989). The relaxed volume is 1.2% larger. In the measured cell, the relaxed fractional coordinates put every atom within 0.04 Å of its measured place.", "Measured: volume 21.44 Å³/atom (diffraction)."], "notes_on_the_results": {"notes": ["Through its 8 S, Sr shares faces with 2 Sr and 2 Sc, edges with 5 Sc, and corners with 2 Sr and 8 Sc. Through its 6 S, Sc1 shares faces with 2 Sr, edges with 4 Sc, and corners with 6 Sr and 4 Sc (Sc–S–Sc 122 to 132°). Through its 6 S, Sc2 shares edges with 5 Sr and 4 Sc, and corners with 2 Sr and 4 Sc (Sc–S–Sc 122 to 132°).", "Learned potentials relaxed some other structures of this formula and put them higher, and DFT didn't calculate them. The nearest is in space group Fd-3m, and is estimated to lie about 135 meV per atom higher.", "The relaxed crystal is itself among the listed phases, one from the Materials Project, and the Materials Project or the COD lists a sample in its space group.", "No moments survive from a start with parallel spins.", "The band gap is direct, at Γ."]}, "run_times": {"relaxation_and_ground_state": ["r²SCAN single point (28 atoms, 20 k-points, spin-polarised): 45 s on 4 vCPUs (Intel Xeon).", "r²SCAN single point (28 atoms, 64 k-points): 15 s on 16 vCPUs (AMD EPYC).", "r²SCAN relaxation (28 atoms, 20 k-points, 5 steps): 13 s on 16 vCPUs (AMD EPYC).", "r²SCAN single point with band energies (28 atoms, 20 k-points, bands at 64 k-points): 30 s on 16 vCPUs (Intel Xeon).", "r²SCAN single point with band energies (28 atoms, 20 k-points, bands at 5 k-points): 34 s on 4 vCPUs (Intel Xeon).", "Together these used 21 vCPU-minutes."]}}